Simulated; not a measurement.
{"property": "XPS core-level shifts at a defect", "host": "bixbyite In₂O₃", "formula": "In2O3", "space_group": "Ia-3", "defect": "Al on a site of In next to Mo on a site of In", "symbol": "Al_In–Mo_In(+3)", "charge": 3, "series": ["Core-level shifts of Al in bixbyite In₂O₃", "Core-level shifts of Mo in bixbyite In₂O₃", "Core-level shifts of the host's atoms around a guest on a site of In next to Mo on a site of In in bixbyite In₂O₃"], "method": "Every value is calculated by DFT, and not measured, in the plane-wave PAW program VASP 6.6.1. The cell has 160 sites, on a lattice from r²SCAN in our DFT code, with one mean-value k-point, a cutoff of 410 eV and the PAW files Al_GW, In_d, Mo_sv and O. The start is the lowest state of this charge in an earlier search of many sites, shapes and spins, in r²SCAN and HSE06. Its relaxation is in the meta-GGA r²SCAN, as a closed shell. That state's bonds, charges and core levels are used to choose at most three atoms, within 5.5 Å of the defect. On that structure, r²SCAN, the screened hybrid HSE06 and the GGA PBEsol give each one's binding energy as the difference of two total energies (ΔSCF), without and with a whole core hole. Its electron leaves the cell, the valence electrons relax, and the atoms and the other core electrons are held. The hole has no spin, and there is no spin–orbit coupling. Such an energy holds a constant of the PAW file, so only its shift is given, from a reference in the same supercell. Our own code aligns each cell with the perfect one by its far atoms' core levels, and takes out the potential of a charged defect's images, as Kumagai and Oba's point charges (Phys. Rev. B 89, 195205) in the crystal's calculated static permittivity. Bader charges are from critic2, with the smooth valence density summed in the whole density's basins, so they can differ from all-electron ones. The warm-ups start from neutral atoms' density, which in a charged cell draws a harmless warning from VASP's mixer (BRMIX).", "definitions": "A positive shift is to a higher binding energy. It's that between two peaks of one sample, with one Fermi level, in the limit of few defects. A defect that moves the Fermi level also moves all the peaks together, which isn't counted. A charged defect's own potential is counted, with no screening by free carriers or by a nearby defect of the other sign. The initial-state part is from the Kohn–Sham core level in the ground state, and the screening part is the rest, which is negative where the electrons screen the hole better than at the reference. The final state is the one that an SCF with a closed shell reached, and there are no satellites, widths or intensities. Few atoms lie beside a dilute defect, so a shift doesn't show that its peak could be seen. A small v is a vacancy.", "lab_check": "This method missed its lab check, whose mark was a mean miss of 25%. On 36 shifts of a host's atom with one or two known bonds changed, r²SCAN's mean miss was 0.63 eV, or 56% of the measured shifts' mean size (59% in HSE06 and 52% in PBEsol). Of the 34 that were measured at 0.3 eV or more, it gave 33 the right sign and 1 almost no shift, but it gave the smaller shift of Si–H in silicon the wrong sign. All are lines of O, C, Si, Ge or As, so no metal's line was checked, and none was measured at a lone defect in a bulk crystal. They are of the same bond at a surface, at an interface or in a film, where its strain, screening and charge differ. Our shift was too large in 13 of the 14 where our defect was charged (mostly O–H), and too small in 15 of the 22 where it was neutral. On 6 shifts between two forms of a guest, mostly in heavily doped or implanted samples, r²SCAN's mean miss was 2.55 eV (89%), with every sign right. Most of that miss is from two shifts in SiO₂ between forms of opposite charge, which it made about 2.5 times too large.", "known_error": "In our tests in r²SCAN, a cell about twice as large moved 35 shifts at 16 charged defects by a mean 0.02 eV (1.5% of their mean size) and at most 0.08, and 12 shifts at 6 neutral ones by a mean 0.04 eV (6%) and at most 0.15, at a deep defect in silicon. A cutoff of 600 eV with harder PAW files for the light elements moved 20 shifts by a mean 0.01 eV (0.7%). Like atoms' core levels in the perfect cells differ by up to 0.04 eV, and mostly by under 0.01, so a shift of under 0.1 eV means little. Searching 61 defects again, with three times the random moves, found a lower state at 7 of their 183 stable charges (4%).", "notes": ["In our tests on a few gas molecules, the frozen core of this PAW file for Al put two Al 2p shifts a mean 0.15 eV (12%) off all-electron ΔSCF's in PySCF.", "In our test on one pair of gas molecules, the frozen core of this PAW file for Mo made the Mo 3d shift 7% larger than all-electron ΔSCF's in PySCF."], "lines": [{"line": "Al 2p", "atom": "Al1", "which": "the defect's own Al", "neighbours_in_r²SCAN": "5 O at 1.85 to 1.97 Å", "Bader_charge_in_r²SCAN_e": 2.51, "against": "the line of Al_In(0) in the same crystal", "shift_eV": {"r²SCAN": 0.97, "HSE06": 1.0, "PBEsol": 0.96}, "agreement_between_methods": "The three methods agree on the sign. They span 0.04 eV, or 4% of their mean size.", "parts_in_r²SCAN_eV": {"initial_state": 0.95, "screening": 0.02}, "alignment_and_images_included_in_r²SCAN_eV": 0.81, "reference_sites_in_r²SCAN": [{"neighbours": "6 O at 1.98 to 1.99 Å", "Bader_charge_e": 2.52}]}, {"line": "Mo 3d", "atom": "Mo2", "which": "the defect's own Mo", "neighbours_in_r²SCAN": "6 O at 1.82 to 2.18 Å", "Bader_charge_in_r²SCAN_e": 2.78, "against": "the line of Mo_In(+3) in the same crystal", "note": "With the hole the far atoms feel only part of the charge that they do of a hole in the perfect crystal (73% in PBEsol). So some charge may have fallen towards that hole, or another final state may lie close by, and this shift is less sure. With the hole in the reference the lowest empty level lies only 0.15 eV in r²SCAN and 0.17 eV in PBEsol above the highest filled one, at this k-point, and the far atoms feel only part of the charge that they do of a hole in the perfect crystal (71% in r²SCAN and 72% in PBEsol). So some charge may have fallen towards that hole, or another final state may lie close by, and this shift is less sure.", "shift_eV": {"r²SCAN": -0.08, "HSE06": -0.1, "PBEsol": -0.08}, "agreement_between_methods": "The three methods agree that it's within 0.1 eV of zero. They span 0.02 eV.", "parts_in_r²SCAN_eV": {"initial_state": -0.11, "screening": 0.03}, "alignment_and_images_included_in_r²SCAN_eV": -0.11, "reference_sites_in_r²SCAN": [{"neighbours": "6 O at 1.85 to 2.17 Å", "Bader_charge_e": 2.78}]}, {"line": "O 1s", "atom": "O3", "which": "the O whose bonds the defect changes most, or one of several such, which is on or near a site of its own, 1.8 Å from the nearest part of the defect", "neighbours_in_r²SCAN": "1 Mo at 1.82 Å and 2 In at 2.36 to 2.39 Å", "Bader_charge_in_r²SCAN_e": -1.11, "against": "the line of O in the perfect crystal", "shift_eV": {"r²SCAN": 1.82, "HSE06": 1.91, "PBEsol": 1.68}, "agreement_between_methods": "The three methods agree on the sign. They span 0.23 eV, or 13% of their mean size.", "parts_in_r²SCAN_eV": {"initial_state": 2.17, "screening": -0.35}, "alignment_and_images_included_in_r²SCAN_eV": 0.75, "reference_sites_in_r²SCAN": [{"neighbours": "4 In at 2.13 to 2.23 Å", "Bader_charge_e": -1.29}]}], "structure_in_r²SCAN": {"shape": "One Al lies on a 6-fold site of In, with 5 O at 1.85 to 1.97 Å. One Mo lies on a 6-fold site of In, with 6 O at 1.82 to 2.18 Å. Those two atoms are 3.96 Å apart. The site of In that holds Al is of kind 1 of 2, which has 6 O at 2.18 Å in the perfect crystal. The site of In that holds Mo is of kind 2 of 2, which has 6 O at 2.13 to 2.23 Å in the perfect crystal.", "largest_force_eV_per_Å": 0.03, "triplet_above_the_closed_shell_at_this_structure_and_k_point_eV": 2.24, "nearest_and_most_shifted_atoms": {"columns": "atom, x, y and z (Å from the defect's middle), Bader charge (e), and initial-state shift (eV; Al 2p, In 3d, Mo 3d and O 1s) from its own site in the perfect crystal, or for one of the defect's own atoms from its reference", "rows": ["Al1 1.468 -0.038 1.331 +2.51 +0.95", "Mo2 -1.467 0.038 -1.331 +2.78 -0.11", "O3 -0.136 0.865 -0.399 -1.11 +2.17", "O4 2.627 -0.817 2.546 -1.40 +0.69", "O5 -2.094 1.174 -2.668 -1.13 +2.14", "O6 -0.138 -0.818 -2.318 -1.14 +2.10", "O7 -2.095 -1.107 0.004 -1.13 +2.18", "O8 0.510 1.289 2.361 -1.38 +0.83", "O9 2.530 1.287 0.396 -1.38 +0.79", "O10 2.140 -1.257 -0.026 -1.38 +0.73", "O11 0.051 -1.236 1.990 -1.37 +0.83", "O12 -2.699 1.398 -0.190 -1.26 +1.27", "O13 -2.706 -1.340 -2.479 -1.26 +1.22", "In14 3.861 -2.143 1.189 +1.93 +0.75", "In15 1.381 -2.490 3.375 +1.93 +0.73", "In16 -0.813 -0.017 3.681 +1.93 +0.85", "In17 -1.169 2.220 1.271 +1.93 +1.17", "In18 -3.784 0.087 1.213 +1.93 +1.19"]}, "references": {"Al_In(0)": "One Al lies on a 6-fold site of In, with 6 O at 1.98 to 1.99 Å. The site of In that holds Al is of kind 1 of 2, which has 6 O at 2.18 Å in the perfect crystal.", "Mo_In(+3)": "One Mo lies on a 6-fold site of In, with 6 O at 1.85 to 2.17 Å. The site of In that holds Mo is of kind 2 of 2, which has 6 O at 2.13 to 2.23 Å in the perfect crystal."}, "primitive_cell_Å": ["5.0785 5.0785 5.0785", "5.0785 -5.0785 -5.0785", "-5.0785 5.0785 -5.0785"], "supercell_matrix": [[-1, 1, 0], [-1, -1, -2], [-1, -2, -1]], "nearest_image_Å": 14.4}, "run_times": ["r²SCAN relaxation in VASP, with core levels and a triplet's single point, 3 runs (160 atoms): 764 to 2,589 s each on 16 vCPUs (AMD EPYC).", "r²SCAN relaxation of the perfect cell in VASP, with core levels and Bader charges (160 atoms): 545 s on 16 vCPUs (AMD EPYC).", "r²SCAN single point in VASP, and its Bader charges in critic2, 4 runs (160 atoms): 366 to 965 s each on 16 vCPUs (AMD EPYC, Intel Xeon).", "r²SCAN single points without a core hole and with each, in VASP, from a semilocal warm-up, 4 runs (160 atoms): 1,042 to 2,227 s each on 16 vCPUs (AMD EPYC, Intel Xeon).", "HSE06 single point without a core hole, in VASP, from a semilocal warm-up, 4 runs (160 atoms): 1,614 to 1,993 s each on 16 vCPUs (AMD EPYC, Intel Xeon).", "HSE06 single point with a core hole, in VASP, from a semilocal warm-up, 6 runs (160 atoms): 1,764 to 3,673 s each on 16 vCPUs (AMD EPYC, Intel Xeon).", "PBEsol single points without a core hole and with each, in VASP, from a semilocal warm-up, 4 runs (160 atoms): 446 to 1,138 s each on 16 vCPUs (AMD EPYC, Intel Xeon).", "PBEsol single point without a core hole, in VASP, from a semilocal warm-up (160 atoms): 215 s on 16 vCPUs (AMD EPYC)."]}